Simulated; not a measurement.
{"property": "how strain changes a hop's barrier", "host": "zinc-blende GaSb", "formula": "GaSb", "defect": "an interstitial Al", "symbol": "Al_i", "method": "Plane-wave PAW DFT, in a supercell of 256 sites with one k-point away from Γ, Gaussian smearing of 0.01 eV and no symmetry, at 0 K and without vibrations, dispersion or spin–orbit coupling. The starts are the lowest form and the highest saddle of the lowest path for long-range travel that a search with elastic bands had found in r²SCAN, without strain and with an older build. r²SCAN relaxed the atoms to 0.005 eV/Å without strain, and to 0.01 at each strain of the series. The saddle, to twice those forces, came from a minimum-mode search that tested its curvature and order once but not its ends, and was mostly followed by relaxations across that mode and our own Newton steps along it. HSE06, PBEsol and DD-r²SCAN each moved the atoms again, without strain. Each method has its own lattice and elastic constants, and its cutoff's middle is 450 eV in r²SCAN, 390 eV in HSE06, 390 eV in PBEsol and 450 eV in DD-r²SCAN. DD-r²SCAN is a dielectric-dependent global hybrid on r²SCAN, whose 6.5% of exact exchange is the inverse of r²SCAN's optical permittivity. Each relaxed cell was searched for lower electronic states. A strained one starts from the unstrained structure and magnetic order, so another form may come lower under strain. Dipoles come from the stress less the perfect supercell's, averaged over the defect's own symmetry. Charged formation energies have Kumagai and Oba's correction, with r²SCAN's static permittivity and its slope in the strain. Their dipoles take the band edge's own slope, in place of the program's estimated offset. A barrier is a plain difference of energies.", "known_error": "This kind missed its check against measurements. The main methods missed five measured migration volumes, all small, by 93% of their mean size on average. Only one was in a host with a gap, germanium, where r²SCAN has the right sign but over twice the size. No saddle's anisotropy was checked. A migration volume can depend on the supercell's size, mostly in oxides and Ge. In r²SCAN a larger supercell changed 13 of 77 migration volumes by over 10% and 0.5 Å³, with a median of 19% among those. Ten of them were among the 32 in oxides, and two among the five in Ge.", "definitions": "Strain and stress are positive in tension. The conventional cell's a lies along x and its b in the plane of x and y, and tensors are listed as xx, yy, zz, yz, xz and xy. The elastic dipole is minus the formation energy's slope in the strain, with the atoms' chemical potentials fixed. The relaxation volume is that energy's slope in the pressure, where 1 Å³ is 6.24 meV/GPa. It's the crystal's change of volume at a fixed number of sites. An atom's listed neighbours are only its nearest, and may leave out bonds that are over about a tenth longer. A charged defect's values depend on where its electrons go, and have the Fermi level tied to the valence band's top unless they name the conduction band. Where a strain splits either edge, dipoles and slopes take its mean. The barrier is the saddle's energy over the lowest form's, which needn't lie beside it, and leaves out the defect's formation. The migration dipole is the saddle's less the mean over the lowest form's orientations, and a positive migration volume means that pressure raises the barrier. Under biaxial strain the crystal is a film on the named plane with a free face, and under uniaxial stress a bar along the named direction with free sides, both by linear elasticity. Slopes are for the printed orientation under each equivalent plane or direction. The series takes at each sign the one that lowers the energy most, as if the defect could turn, and does so for the form and the saddle separately, so it gives the easiest copy of this hop, which needn't be enough for long-range travel. The barrier's slopes hold only while a strain splits the lowest form's orientations by less than kT.", "notes": ["In its lowest form the added Al has taken a site of Ga, and the atom between the sites is the Ga that it ousted.", "This charge needn't be the stable one at a given Fermi level.", "PBEsol has no value for the saddle, since its spin was shared out differently.", "In r²SCAN the search for lower electronic states lowered the saddle by 0.04 eV, and the values are for that lower state."], "host_crystal": {"space_group": "F-43m", "a_b_c_Å": {"r²SCAN": [6.132, 6.132, 6.132], "HSE06": [6.141, 6.141, 6.141], "PBEsol": [6.111, 6.111, 6.111], "DD-r²SCAN": [6.122, 6.122, 6.122]}, "volume_per_atom_Å3": {"r²SCAN": 28.82, "HSE06": 28.94, "PBEsol": 28.53, "DD-r²SCAN": 28.68}, "bulk_modulus_GPa": {"r²SCAN": 54, "HSE06": 54, "PBEsol": 48, "DD-r²SCAN": 55}, "elastic_constants_in_r²SCAN_GPa": {"C11": 87, "C12": 37, "C44": 44}, "band_gap_eV": {"r²SCAN": 0.42, "HSE06": 0.73, "DD-r²SCAN": 0.73}, "gap_under_pressure_meV_per_GPa": {"r²SCAN": 141.1, "HSE06": 153.1, "DD-r²SCAN": 145.1}}, "lowest_form": {"charge": 1, "net_spin_μB": 0, "structure_in_r²SCAN": {"point_group_within_0.04_Å": "3m", "in_words": "One Al has 4 Sb at 2.66 to 2.72 Å and 1 Ga at 2.75 Å, and lies on a site of Ga, which in the perfect crystal has 4 neighbours at a mean 2.65 Å. One Ga lies between the sites, with 1 Al at 2.75 Å, 3 Ga at 2.78 Å and 6 Sb at 3.08 to 3.15 Å.", "nearest_atoms_Å": ["Ga -0.80 0.80 -0.80", "Al 0.80 -0.80 0.80", "Sb 2.33 -2.33 2.33", "Sb -0.78 0.78 2.36", "Sb -0.78 -2.36 -0.78", "Sb 2.36 0.78 -0.78", "Ga -2.38 -0.85 -2.38", "Ga 0.85 2.38 -2.38", "Ga -2.38 2.38 0.85", "Sb -0.77 0.77 -3.88", "Sb -3.88 0.77 -0.77", "Sb -0.77 3.88 -0.77"]}, "Bader_charges_and_volumes_in_r²SCAN": "Al +1.76 e and 10.2 Å³; Ga +0.16 e and 18.8 Å³; the perfect host's Ga +0.38 e and 20.9 Å³; the perfect host's Sb -0.38 e and 36.8 Å³", "elastic_dipole_eV": {"r²SCAN": [7.2, 7.2, 7.2, 0.3, -0.3, 0.3], "HSE06": [7.1, 7.1, 7.1, 0.3, -0.3, 0.3], "DD-r²SCAN": [7.3, 7.3, 7.3, 0.3, -0.3, 0.3]}, "relaxation_volume_Å3": {"r²SCAN": 21.4, "HSE06": 21.1, "DD-r²SCAN": 21.2}, "relaxation_volume_with_the_Fermi_level_at_the_conduction_band_Å3": {"r²SCAN": 44.0, "HSE06": 45.6, "DD-r²SCAN": 44.5}}, "saddle": {"charge": 1, "net_spin_μB": 0, "structure_in_r²SCAN": {"point_group_within_0.04_Å": "m", "in_words": "One Al lies between the sites, with 1 Sb at 2.65 Å, 1 Ga at 2.80 Å, 2 Sb at 2.83 Å and 1 Ga at 3.05 Å. One Ga lies between the sites, with 1 Sb at 2.62 Å, 2 Sb at 2.78 Å and 1 Al at 2.80 Å. A site of Ga, which in the perfect crystal has 4 neighbours at a mean 2.65 Å, is empty, with 4 Sb at 2.74 to 2.88 Å from its middle. The largest moments, in μB, are -0.23 on Al and 0.21 on Ga.", "nearest_atoms_Å": ["Ga -0.15 -0.95 0.95", "Al -0.39 1.02 -1.02", "Sb 2.24 -1.71 1.71", "Sb 2.17 1.49 -1.49", "Sb -1.10 1.56 1.67", "Sb -1.10 -1.67 -1.56", "Ga 0.64 3.05 -3.05"]}, "Bader_charges_and_volumes_in_r²SCAN": "Al +1.17 e and 14.9 Å³; Ga +0.23 e and 21.8 Å³", "elastic_dipole_eV": {"r²SCAN": [9.1, 7.7, 7.7, -1.0, 0.5, -0.5], "HSE06": [9.0, 7.3, 7.3, -0.8, 0.6, -0.6], "DD-r²SCAN": [9.1, 7.9, 7.9, -1.1, 0.4, -0.4]}, "relaxation_volume_Å3": {"r²SCAN": 24.5, "HSE06": 23.5, "DD-r²SCAN": 24.0}, "relaxation_volume_with_the_Fermi_level_at_the_conduction_band_Å3": {"r²SCAN": 47.1, "HSE06": 48.1, "DD-r²SCAN": 47.3}}, "hop": {"largest_moves_between_its_ends": "Ga by (-1.6, -1.5, 1.5) Å and Al by (1.6, -1.5, 1.5) Å", "barrier_eV": {"r²SCAN": 1.67, "HSE06": 1.73, "DD-r²SCAN": 1.69}, "migration_dipole_eV": {"r²SCAN": [2.0, 0.6, 0.6, -1.0, 0.5, -0.5], "HSE06": [2.0, 0.2, 0.2, -0.8, 0.6, -0.6], "DD-r²SCAN": [1.8, 0.6, 0.6, -1.1, 0.4, -0.4]}, "migration_volume_Å3": {"r²SCAN": 3.1, "HSE06": 2.4, "DD-r²SCAN": 2.8}, "slopes_of_the_barrier": {"meV_per_%_of_biaxial_strain": {"(0 0 1), (0 1 0)": {"r²SCAN": -21, "HSE06": -20, "DD-r²SCAN": -19}, "(1 0 0)": {"r²SCAN": 5, "HSE06": 12, "DD-r²SCAN": 4}}, "meV_per_%_of_strain_under_uniaxial_stress": {"[1 1 0], [1 0 -1]": {"r²SCAN": -5, "HSE06": -3, "DD-r²SCAN": -5}, "[1 -1 0], [1 0 1]": {"r²SCAN": -15, "HSE06": -16, "DD-r²SCAN": -13}, "[0 1 1]": {"r²SCAN": 13, "HSE06": 14, "DD-r²SCAN": 14}, "[0 1 -1]": {"r²SCAN": -7, "HSE06": -2, "DD-r²SCAN": -10}}}, "classical_rates_with_an_assumed_prefactor_of_1e13_per_s": {"at_400_°C": {"log10_of_hops_per_s": {"r²SCAN": 0.5, "HSE06": 0.1, "DD-r²SCAN": 0.3}, "factor_at_1_GPa_of_pressure": {"r²SCAN": 0.72, "HSE06": 0.77, "DD-r²SCAN": 0.74}, "range_of_the_methods_in_decades": 0.4}}}, "agreement_of_the_methods": "Each of the defect's volumes and slopes has 3 methods. Of the 10 that aren't close to zero, they agree on every sign, and their range is a median 9% of the largest size.", "series_in_r²SCAN": {"hydrostatic_pressure": {"volume_change_%": [-1.5, 0.0, 1.5], "pressure_GPa": [0.83, 0.0, -0.77], "lowest_form": {"mean_distance_from_Al_to_its_4_nearest_Sb_Å": [2.694, 2.706, 2.718]}, "saddle": {"mean_distance_from_Al_to_its_3_nearest_Sb_Å": [2.763, 2.772, 2.782]}, "barrier_eV": [1.684, 1.67, 1.653]}, "biaxial_strain_on_(0 0 1)_unless_another_is_named": {"strain_%": [-2.0, -1.0, 0.0, 1.0, 2.0], "stress_GPa": [-1.99, -0.96, 0.0, 0.89, 1.71], "volume_change_per_unit_strain": 1.15, "lowest_form": {"mean_distance_from_Al_to_its_4_nearest_Sb_Å": [2.688, 2.697, 2.706, 2.715, 2.725]}, "saddle": {"plane": ["(1 0 0)", "(1 0 0)", null, "(0 0 1)", "(0 0 1)"], "mean_distance_from_Al_to_its_3_nearest_Sb_Å": [2.755, 2.767, 2.772, 2.78, 2.778]}, "barrier_eV": [1.621, 1.655, 1.67, 1.644, 1.603]}, "uniaxial_stress_along_[1 1 0]_unless_another_is_named": {"strain_%": [-1.0, 0.0, 1.0], "stress_GPa": [-0.92, 0.0, 0.87], "volume_change_per_unit_strain": 0.56, "lowest_form": {"direction": ["[1 -1 0]", null, "[1 1 0]"], "mean_distance_from_Al_to_its_4_nearest_Sb_Å": [2.701, 2.706, 2.71]}, "saddle": {"direction": ["[0 1 1]", null, "[1 -1 0]"], "mean_distance_from_Al_to_its_3_nearest_Sb_Å": [2.768, 2.772, 2.765]}, "barrier_eV": [1.66, 1.67, 1.654]}}, "run_times": ["r²SCAN relaxation and search for lower states of the perfect supercell, in the DFT code (256 atoms): 336 s on 32 vCPUs (Intel Xeon).", "r²SCAN relaxation and search for lower states, in the DFT code (257 atoms): 604 s on 32 vCPUs (Intel Xeon 6975P-C).", "r²SCAN relaxations and searches for lower states under strain of the perfect supercell, in the DFT code, 6 runs (256 atoms): 1,052 to 2,078 s each on 32 vCPUs (AMD EPYC 9755).", "r²SCAN relaxations and searches for lower states under strain, in the DFT code (257 atoms): 4,864 s on 32 vCPUs (Intel Xeon 6975P-C).", "r²SCAN saddle search and search for lower states, in the DFT code (257 atoms): 7,877 s on 32 vCPUs (Intel Xeon 6975P-C).", "r²SCAN saddle searches and searches for lower states under strain, in the DFT code (257 atoms): 13,816 s on 32 vCPUs (AMD EPYC 9755).", "HSE06 relaxation and search for lower states of the perfect supercell, in the DFT code (256 atoms): 101 s on one H100.", "HSE06 relaxation and search for lower states, in the DFT code (257 atoms): 109 s on one H100.", "HSE06 saddle search and search for lower states, in the DFT code (257 atoms): 707 s on one H100.", "PBEsol relaxation and search for lower states of the perfect supercell, in the DFT code (256 atoms): 371 s on 32 vCPUs (AMD EPYC 9755).", "PBEsol relaxation and search for lower states, in the DFT code (257 atoms): 430 s on 32 vCPUs (AMD EPYC 9755).", "PBEsol saddle search and search for lower states, in the DFT code (257 atoms): 4,389 s on 32 vCPUs (Intel Xeon 6975P-C).", "DD-r²SCAN relaxation and search for lower states of the perfect supercell, in the DFT code (256 atoms): 137 s on one H100.", "DD-r²SCAN relaxation and search for lower states, in the DFT code (257 atoms): 143 s on one H100.", "DD-r²SCAN saddle search and search for lower states, in the DFT code (257 atoms): 234 s on one H100."]}